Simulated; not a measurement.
{"formula": "LaY2Au2Zn2Si4", "space_group": "Immm", "property": "Bader charges", "method": {"name": "r²SCAN, with Bader's analysis of the density", "program": "our DFT code", "known_error": "In our tests on over 100 crystals, our DFT code's and VASP's mean charges of an element differed by 0.01 e in the median, and by about 0.3 e at most, in perchlorates, where our DFT code's match a calculation with all the electrons."}, "notes": ["Sites are numbered by element in the order of the structure's list, and are given only where an element's atoms differ by 0.05 e or more.", "A Bader charge is not an oxidation state: in a salt it's usually smaller, and in an alloy it also counts how the atoms share the space.", "Our own script averages the atoms' charges, and gives any maximum of the density on a bond between two like atoms of a non-metal or metalloid to those atoms.", "Electrons between the atoms, as in an electride, count as an atom's unless the density has a maximum there.", "The values leave out spin–orbit coupling."], "structure": {"cell": {"a": 4.182, "b": 4.241, "c": 24.492}, "sites": [["La", "2a", 0, 0, 0], ["Y", "4j", 0.5, 0, 0.1466], ["Au", "4i", 0, 0, 0.2514], ["Zn", "4j", 0.5, 0, 0.404], ["Si", "4i", 0, 0, 0.451], ["Si", "4j", 0.5, 0, 0.3095]], "relaxed_in": "r²SCAN", "starting_structure": "a calculated one from the Open Quantum Materials Database"}, "values": {"mean_charges_e": {"La": 1.44, "Y": 1.72, "Au": -0.94, "Zn": -0.56, "Si": -0.47}, "charges_of_unlike_sites_e": {"Si1": -0.91, "Si2": -0.03}, "mean_basin_volumes_Å3": {"La": 22.0, "Y": 16.5, "Au": 21.7, "Zn": 19.3, "Si": 20.0}}, "ground_state": {"method": "r²SCAN", "program": "our DFT code", "energy_above_hull_meV_per_atom": 86, "magnetic_order": "none"}, "run_times": {"this_property": ["Our DFT code, r²SCAN single point with Bader charges (11 atoms, 400 k-points): 48 s on 4 vCPUs (Intel Xeon)."]}}